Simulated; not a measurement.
{"formula": "Ca3Ga4O9", "space_group": "Cmm2", "property": "Pockels effect", "method": {"name": "r²SCAN perturbation theory for χ⁽²⁾, the Raman tensors, the Born charges and the vibrations at Γ, in a clamped cell at 0 K and at low optical frequency", "program": "The DFT code, with our own scripts for combining those by Veithen, Gonze and Ghosez's formula", "known_error": "In our tests on ten bulk crystals with gaps over 1.5 eV in r²SCAN, a main entry was typically 16% from the measured one and 0.6 to 1.3 times it, but three or four times off against films of AlN and GaN, and other entries were rougher."}, "notes": ["r is in Voigt's notation, with x, y and z along a, b and c. Symmetry gives the entries that aren't listed, and all change sign in the inverted crystal.", "Each largest value is over all polarisations of the light and directions of the field. The field's sense, which isn't given, is the one that makes r positive, and its parts' signs follow that.", "A field E changes the refractive index n by −n³rE/2.", "The remaining notes are on the crystal's structure and ground state.", "The gap in r²SCAN is typically 20 to 30% too narrow, by our tests."], "values": {"largest_r_pm_per_V": 1.01, "largest_n3r_pm_per_V": 5.98, "largest_n3r_over_the_permittivity_along_the_field_pm_per_V": 0.73, "of_the_largest_r": {"light_polarised": "at θ = 19° from z and φ = 0° from x", "field": "at θ = 22° from z and φ = 180° from x", "electrons_part_pm_per_V": 0.19, "ions_part_pm_per_V": 0.82, "clamped_permittivity_along_the_field": 8.73, "vibrations_that_give_most": [{"frequency_cm-1": 557, "part_pm_per_V": 0.31, "kinetic_energy": "83% on O and 16% on Ga"}]}, "of_the_largest_n3r_over_the_permittivity": {"light_polarised": "along c", "field": "along c", "refractive_index": 1.808, "r_pm_per_V": 1.0, "electrons_part_pm_per_V": 0.22, "ions_part_pm_per_V": 0.79, "clamped_permittivity_along_the_field": 8.09, "vibrations_that_give_most": [{"frequency_cm-1": 557, "part_pm_per_V": 0.34, "kinetic_energy": "83% on O and 16% on Ga"}, {"frequency_cm-1": 291, "part_pm_per_V": 0.33, "kinetic_energy": "52% on Ca, 30% on O and 18% on Ga"}]}, "r_pm_per_V": {"r33": -1.0, "r51": 0.6, "r13": -0.41, "r23": -0.05, "r42": -0.02}, "electrons_parts_pm_per_V": {"r33": -0.22, "r51": 0.04, "r13": 0.04, "r23": 0.22, "r42": 0.22}, "ions_parts_pm_per_V": {"r33": -0.79, "r51": 0.56, "r13": -0.45, "r23": -0.27, "r42": -0.24}, "refractive_indices_for_light_polarised": {"along a": 1.811, "along b": 1.812, "along c": 1.808}}, "structure": {"cell": {"a": 14.346, "b": 16.776, "c": 5.309}, "sites": [["Ca", "2a", 0, 0, 0], ["Ca", "4d", 0.2401, 0, 0.0519], ["Ca", "4e", 0, 0.4022, 0.0957], ["Ca", "8f", 0.1295, 0.2097, 0.0381], ["Ga", "4d", 0.3878, 0, 0.6121], ["Ga", "4e", 0, 0.2624, 0.532], ["Ga", "8f", 0.1088, 0.0941, 0.5148], ["Ga", "8f", 0.2005, 0.3346, 0.5649], ["O", "2b", 0, 0.5, 0.7802], ["O", "4c", 0.25, 0.25, 0.761], ["O", "4d", 0.1021, 0, 0.343], ["O", "4d", 0.3914, 0, 0.2728], ["O", "4e", 0, 0.1543, 0.4038], ["O", "4e", 0, 0.2718, 0.869], ["O", "8f", 0.1006, 0.3048, 0.3645], ["O", "8f", 0.1133, 0.0899, 0.8505], ["O", "8f", 0.1697, 0.4149, 0.7782], ["O", "8f", 0.207, 0.1393, 0.3412]], "relaxed_in": "r²SCAN", "starting_structure": "a measured one from the Crystallography Open Database"}, "ground_state": {"method": "r²SCAN", "program": "dft", "energy_above_hull_meV_per_atom": 0, "magnetic_order": "none"}, "notes_on_the_results": {"notes": ["The electrons' response keeps r²SCAN's own gap, which is about 3.4 eV on its k-mesh, though a mesh can miss the band edges. The cell is clamped, as above its acoustic resonances, so the part that a piezoelectric strain adds is left out.", "The product n³r is largest for about the same light and field as r."]}, "run_times": {"this_property": ["r²SCAN DFPT Raman tensors and χ⁽²⁾ with their ground state (48 atoms, 12 k-points, 45-point k-mesh for the density and further k-points of its own for the field's response): 7.0 min on 16 vCPUs (AMD EPYC).", "r²SCAN DFPT Γ-point phonons, permittivity and Born charges with their ground state (48 atoms, 16 k-points, further k-points of its own for the field's response): 6.8 min on 16 vCPUs (AMD EPYC).", "Together these used 3.7 vCPU-hours."]}}